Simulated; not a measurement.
{"formula": "RbMoF4", "space_group": "P2_1/c", "property": "electric field gradients and quadrupole couplings", "method": {"name": "r²SCAN+U (U = 2.7 eV on Mo)", "program": "dft", "known_error": "In our tests on 74 crystals, none a known magnet or with a U, 83 quadrupole couplings lay typically 10% from the measured ones, but small ones can be far off, and in four salts with nearly degenerate d orbitals Fe's Mössbauer splittings were mostly 1.6 to 3 times too large."}, "notes": ["The gradients are for atoms at rest. Vzz is the tensor's principal value of largest size. A coupling is the size of eQVzz/h, for the isotope's tabulated quadrupole moment Q (Stone, IAEA, INDC(NDS)-0833, 2021). A site's number counts its element's sites in the structure's order.", "The gradients are those of the magnetic state, whose order, uneven filling of the orbitals or slight distortion can give a site a gradient or an asymmetry that the structure's symmetry forbids. Where it makes a site's atoms differ, the largest is given. An NQR line leaves out the hyperfine field of that order, which would split it.", "The remaining notes are on the crystal's structure and ground state.", "The gap in r²SCAN+U may be too narrow, but a U on Mo or W can also open a gap in a crystal that is really a metal.", "r²SCAN+U can choose the wrong magnetic order, or give one to a crystal that really has none."], "caution": "Some of these results are doubtful; see the notes after them.", "structure": {"cell": {"a": 6.652, "b": 5.683, "c": 5.264, "beta": 87.56}, "sites": [["Rb", "2a", 0, 0, 0], ["Mo", "2d", 0.5, 0, 0.5], ["F", "4e", 0.2035, 0.077, 0.4802], ["F", "4e", 0.4244, 0.6779, 0.3368]], "relaxed_in": "r²SCAN+U (U = 2.7 eV on Mo)", "starting_structure": "a calculated one from the Alexandria database"}, "values": {"sites": {"Rb": {"Vzz_1e21_V_per_m2": 5.49, "asymmetry": 0.96, "Vzz_axis": "at 74° to its shortest bond (to F)", "isotope": "87Rb", "quadrupole_coupling_size_MHz": 17.7, "highest_NQR_line_MHz": 10.1}, "Mo": {"Vzz_1e21_V_per_m2": -10.7, "asymmetry": 0.34, "isotope": "95Mo", "quadrupole_coupling_size_MHz": 5.7, "highest_NQR_line_MHz": 1.67}, "F1": {"Vzz_1e21_V_per_m2": 7.17, "asymmetry": 0.07}, "F2": {"Vzz_1e21_V_per_m2": 10.1, "asymmetry": 0.43}}}, "ground_state": {"method": "r²SCAN+U", "program": "dft", "energy_above_hull_meV_per_atom": 1, "magnetic_order": "antiferromagnetic"}, "notes_on_the_results": {"notes": ["Where the asymmetry is near 1, Vzz's sign and axis say little."]}, "run_times": {"this_property": ["r²SCAN+U single point with electric field gradients (12 atoms, 200 k-points, spin-polarised): 20 s on 16 vCPUs (Intel Xeon)."]}}